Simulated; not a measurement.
{"formula": "Sn5O6", "space_group": "P2_1/c", "property": "Seebeck coefficient against doping and temperature", "of": {"carriers": "holes"}, "method": {"name": "Boltzmann equation at a constant relaxation time, on r²SCAN's bands with spin–orbit coupling and without rVV10", "program": "The DFT code and BoltzTraP2 26.3.1", "known_error": "In our only tests with gaps over 1 eV in r²SCAN, on three oxides and TiCoSb, whose gaps reach 2.2 eV, it fell short of all 14 measured coefficients, typically by a third. Our checks add no k-points between the lines that a note describes, so a value can occasionally be off by several times what they show, above all where many bands cross near an edge, as in a supercell."}, "notes": ["Each mass is that of one parabolic band with as many holes and the same conductivity or Seebeck coefficient.", "The values without an axis are for grains of all orientations side by side. In so low a symmetry the axes are the conductivity's principal ones, which are found anew at each doping and temperature.", "While one sign of carrier conducts, the coefficient depends on how the relaxation time changes with energy, and not on its length. The second set of values has scattering in proportion to the density of states, which in doped crystals missed measurements by more, nearly always falling short, and sometimes had the wrong sign.", "The highest power factor is sought among the dopings of 10¹⁷ to 10²¹ per cm³ that give the coefficient the carriers' own sign, and leave the Fermi level within 0.5 eV of the gap.", "Doping only moves the Fermi level in the static crystal's bands, which is crude at 10²¹ per cm³. Phonon drag and polarons are left out, and whether the crystal can be so doped or so heated isn't calculated.", "The remaining notes are on the crystal's structure and ground state.", "The gap in r²SCAN+rVV10 is typically 20 to 30% too narrow, by our tests."], "structure": {"cell": {"a": 13.536, "b": 4.845, "c": 5.771, "beta": 91.93}, "sites": [["Sn", "2a", 0, 0, 0], ["Sn", "4e", 0.1954, 0.0015, 0.345], ["Sn", "4e", 0.4009, -0.0014, 0.8217], ["O", "4e", 0.0578, 0.1981, 0.2908], ["O", "4e", 0.1386, 0.6808, 0.5363], ["O", "4e", 0.4573, 0.1853, 0.1266]], "relaxed_in": "r²SCAN+rVV10", "starting_structure": "a calculated one from the Materials Project"}, "values": {"net_doping_per_cm3": [1e+18, 1e+19, 1e+20, 1e+21], "seebeck_coefficient_microvolt_per_K": {"300 K": [578, 382, 201, 60], "600 K": [675, 477, 282, 100], "900 K": [717, 518, 321, 130]}, "seebeck_coefficient_with_scattering_by_density_of_states_microvolt_per_K": {"300 K": [499, 303, 121, 44], "600 K": [608, 410, 220, 76], "900 K": [670, 472, 278, 109]}, "seebeck_coefficient_by_axis_microvolt_per_K": {"best conducting": {"300 K": [565, 368, 186, 71], "600 K": [692, 494, 299, 117], "900 K": [737, 539, 342, 152]}, "second": {"300 K": [591, 394, 214, 43], "600 K": [651, 452, 257, 68], "900 K": [683, 485, 287, 85]}, "third": {"300 K": [597, 401, 220, 75], "600 K": [697, 499, 303, 116], "900 K": [735, 537, 339, 143]}}, "conductivity_over_relaxation_time_1e18_per_ohm_m_s": {"300 K": [0.034, 0.34, 3.3, 24], "600 K": [0.027, 0.27, 2.6, 20], "900 K": [0.022, 0.22, 2.1, 18]}, "conductivity_over_relaxation_time_by_axis_1e18_per_ohm_m_s": {"best conducting": {"300 K": [0.052, 0.51, 4.7, 34], "600 K": [0.036, 0.36, 3.6, 32], "900 K": [0.033, 0.33, 3.2, 29]}, "second": {"300 K": [0.041, 0.41, 4.0, 27], "600 K": [0.034, 0.34, 3.3, 21], "900 K": [0.025, 0.25, 2.4, 17]}, "third": {"300 K": [0.01, 0.1, 1.0, 9.1], "600 K": [0.0093, 0.093, 0.92, 8.4], "900 K": [0.0084, 0.084, 0.83, 7.6]}}, "undoped_seebeck_coefficient_microvolt_per_K": {"900 K": -277}, "undoped_seebeck_coefficient_with_scattering_by_density_of_states_microvolt_per_K": {"900 K": -652}, "undoped_seebeck_coefficient_by_axis_microvolt_per_K": {"best conducting": {"900 K": -924}, "second": {"900 K": 313}, "third": {"900 K": 525}}, "undoped_conductivity_over_relaxation_time_1e18_per_ohm_m_s": {"900 K": 0.00019}, "undoped_conductivity_over_relaxation_time_by_axis_1e18_per_ohm_m_s": {"best conducting": {"900 K": 0.0003}, "second": {"900 K": 0.00017}, "third": {"900 K": 0.00011}}, "undoped_carriers_of_each_sign_per_cm3": {"900 K": 3300000000000000.0}, "fermi_level_below_the_valence_band_top_eV": {"300 K": [-0.11, -0.04, 0.03, 0.14], "600 K": [-0.28, -0.16, -0.04, 0.13], "900 K": [-0.48, -0.3, -0.11, 0.11]}, "conductivity_mass_in_electron_masses": {"300 K": [0.82, 0.82, 0.87, 1.2], "600 K": [1.1, 1.1, 1.1, 1.4], "900 K": [1.3, 1.3, 1.3, 1.6]}, "seebeck_mass_in_electron_masses": {"300 K": [1.9, 1.9, 2.1, 2.1], "600 K": [2.0, 2.0, 2.0, 1.8], "900 K": [1.9, 1.9, 1.9, 1.7]}, "highest_power_factor_over_relaxation_time_1e10_W_per_m_K2_s": {"300 K": 15, "600 K": 27, "900 K": 34}, "doping_at_that_power_factor_per_cm3": {"300 K": 3e+20, "600 K": 4e+20, "900 K": 5e+20}, "seebeck_coefficient_at_that_power_factor_microvolt_per_K": {"300 K": 135, "600 K": 174, "900 K": 183}, "gap_of_these_bands_eV": 1.77}, "ground_state": {"method": "r²SCAN+rVV10", "program": "dft", "energy_above_hull_meV_per_atom": 38, "magnetic_order": "none"}, "notes_on_the_results": {"notes": ["The bands have a gap of 1.77 eV, against a gap of 1.78 eV without spin–orbit coupling.", "The sums count the calculated bands' states within 1.2 eV of the band edges, with BoltzTraP2's limit on the Fermi function's argument (fd._FD_XMAX) set to 60. For the second set, our script finds the mean squared velocity at each energy in bins of 0.005 meV, on up to eight randomly shifted k-meshes.", "BoltzTraP2 interpolated the bands from 1,430 k-points that symmetry leaves distinct, and misses further points near the edges by about 1 meV. The crystal's lattice planes lie up to 13.5 Å apart, so each k-point near a band edge was put on a line of 16 across the zone, at right angles to those planes. As a check, the sums were repeated with lines of half as many, and with a Fourier series that is smoother from one line to the next, each time with other random shifts. That changes the given tables of Seebeck coefficients and conductivities by 1% or less, with a coefficient's size taken as at least 86 μV/K and at most 500.", "The undoped values hang on the gap, and the coefficient above all on the assumption that electrons and holes have the same relaxation time. At 900 K they hold only for a perfect crystal, since a real one's defects can outnumber so few carriers. At 300 and 600 K so few carriers cross the gap that they aren't given."]}, "run_times": {"this_property": ["r²SCAN single point, 2 runs (22 atoms): 8 s (24 k-points) and 29 s (100 k-points) on 4 vCPUs.", "r²SCAN single point with band energies, 2 runs (22 atoms, 24 k-points): 26 s (bands at 48 k-points) and 33 s (bands at 72 k-points) on 4 vCPUs (Intel Xeon 6975P-C).", "r²SCAN single point with band energies (22 atoms, 24 k-points, bands at 15 k-points): 3 s on one H100 GPU.", "r²SCAN+SOC single point with band energies, 4 runs (22 atoms, 24 k-points): from 32 s (bands at 33 k-points) to 81 s (bands at 148 k-points) on 16 vCPUs (AMD EPYC), summing to 4.5 min.", "r²SCAN+SOC single point with band energies, 6 runs (22 atoms, 24 k-points): from 4.7 min to 8.4 min (both of those: bands at 172 k-points) on 16 vCPUs (Intel Xeon), summing to 39 min.", "BoltzTraP2, band interpolation and Boltzmann transport, 3 runs (22 atoms, 8 bands): from 10 s (722 irreducible k-points) to 36 s (1,430 irreducible k-points) on 4 vCPUs (Intel Xeon), summing to 74 s.", "Together these used 12 vCPU-hours and 3 s of an H100."]}}